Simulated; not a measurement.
{"what": "The passage of one Ir atom through monolayer 1H-WS₂ with one W vacancy.", "series": ["Metals through monolayer 1H-WS₂ with one W vacancy (the metal changes)", "Ir through openings in monolayer 1H-WS₂ (the opening changes)", "Ir through sheets with one metal vacancy (the sheet changes)"], "method": "Plane-wave PAW DFT in our DFT code, with a smooth cutoff about 570 eV, Gaussian smearing of 0.01 eV, a dipole correction and a search for lower electronic states at each minimum and top. Structures, and every value that names no other method, are from r²SCAN+rVV10 on Γ alone, at its own lattice constant. The values of HSE06+rVV10, rev-vdW-DF2, RPBE are single points at those structures, and not their own minima or saddles. HSE06's rVV10 has our DFT code's own fitted damping. RPBE has no dispersion. Each value under energies includes the change that r²SCAN+rVV10 gave on a Γ-centred 3×3 k-mesh. The periodic cell is neutral, with one guest, and the sheet free-standing, with no substrate, metal film or field. Energies are static, with no zero-point or thermal terms, and with collinear spin and no spin–orbit coupling.", "search": "The learned potential PET-MAD-S 1.6 proposed the structures: it dropped the atom on up to ten spots of each face (or of one, where they're alike) and put it at 16 random places in the sheet, all within 2.4 Å of the defect's middle, and relaxed 7 ways through, of which 1 had its minima relaxed in DFT. The minima and tops given here were then relaxed in r²SCAN+rVV10, with every atom free and the cell fixed, the tops by a climbing elastic band. The atom was also dropped into the widest channel in r²SCAN+rVV10 itself. The path is the lowest over all those hops, which may be joined through copies by symmetry. Hops that looked far lower than the highest weren't climbed. No path was tried on which the atom stays behind in place of one of the sheet's, so a lower route may exist. Bands were split at their relaxed dips, which then count as stops.", "lab_check": "The barriers are unchecked, as we found no measured one for a metal's passage through a known opening. Against related measurements, mostly on supported sheets or bulk crystals, r²SCAN+rVV10 missed two of our marks. Taking a top under the free atom's energy plus 0.3 eV as passable, it gave 4 of 5 reported outcomes (3 of them inferred with DFT's help), but not the only one that was blocked, Au at bilayer silica. For K on graphene it gave a binding 46% (0.46 eV) stronger, and a height just over 7% lower, than those on graphite, against marks of 25% and 7%. It met our marks on 6 bond lengths in graphene's holes (1.2% off on average; 4 are EXAFS fits of N-doped carbon powders) and on adatoms' sites and magnetism (5 of 6 right, but not Co's site).", "known_errors": "The search can miss a lower path or minimum. A second one, with other random starts and twice the effort, moved 5 of 58 random cases' barriers by over 0.1 eV: one down by 0.4 eV (53%), and four up by 8 to 14%. Another learned potential led DFT to a barrier over 0.1 eV lower in 2 of 27 (by 4 to 5%), and to such a deeper minimum in 1 of 28 (by 7% of its binding). Cells about twice as large moved 10 barriers by 0.05 eV on average (1.5% of their mean, but 45% of the smallest), and their binding energies by up to 7%, though the cases that depend most on the k-mesh weren't among them. In 4 cases VASP, on the same structures, differed by up to 0.02 eV in the barrier (at most 8%) and up to 0.13 eV in the binding energy (29% of that one).", "definitions": "A minimum counts if the guest has pulled none of the sheet's atoms from its place and lies within 3.2 Å of the defect's axis, or else only where no other was found. A landing is the lowest such one that an atom dropped from that side relaxed into, which can lie within the sheet, or at which the proposed paths stopped at over 2.1 Å from the middle on that side, if the way from there has the same top. A barrier is the path's top over that landing, so it leaves out the energy to get away again afterwards. The binding energy is the free atom's and the empty sheet's, less that of the deepest minimum that counts, which needn't lie on the path. A height is over the sheet's middle plane, as that lies about the atom. The solid metal is fcc Ir.", "empty_sheet": {"cell": "W26S54", "unstrained_lattice_constant_A": 3.17, "faces_are_alike": true, "widest_straight_channel_radius_to_the_nuclei_A": 1.91, "cell_moment_muB": {"r²SCAN+rVV10": 0.0, "HSE06+rVV10": 0.0, "rev-vdW-DF2": 0.0, "RPBE": 0.0}, "highest_filled_and_lowest_empty_level_from_the_upper_vacuum_eV": {"r²SCAN+rVV10": [-5.85, -5.22], "HSE06+rVV10": [-6.18, -5.13]}, "about": "This is the lowest form that was found from starts near the plain cut. One whose atoms have hopped to other sites could be lower.", "largest_move_as_the_opening_relaxed_A": 0.09}, "free_atom_moment_muB": {"r²SCAN+rVV10": 3.0, "HSE06+rVV10": 3.0, "rev-vdW-DF2": 3.0, "RPBE": 3.0}, "outcome": "In r²SCAN+rVV10 the opening holds the atom 7.4 eV more tightly than the perfect sheet does, so getting away costs more than passing.", "energies": {"barrier_from_above_eV": {"r²SCAN+rVV10": 0.17, "HSE06+rVV10": 0.19, "rev-vdW-DF2": 0.09, "RPBE": 0.13}, "binding_energy_eV": {"r²SCAN+rVV10": 10.2, "HSE06+rVV10": 10.65, "rev-vdW-DF2": 10.09, "RPBE": 8.8}, "top_over_the_free_atom_eV": {"r²SCAN+rVV10": -10.03, "HSE06+rVV10": -10.46, "rev-vdW-DF2": -10.0, "RPBE": -8.67}, "deepest_minimum_over_the_solid_metal_eV": {"r²SCAN+rVV10": -2.62}, "top_over_the_solid_metal_eV": {"r²SCAN+rVV10": -2.45}, "deepest_minimum_over_an_adatom_on_the_perfect_sheet_eV": {"r²SCAN+rVV10": -7.4, "HSE06+rVV10": -7.96, "rev-vdW-DF2": -7.01, "RPBE": -6.74}, "top_over_an_adatom_on_the_perfect_sheet_eV": {"r²SCAN+rVV10": -7.22, "HSE06+rVV10": -7.77, "rev-vdW-DF2": -6.92, "RPBE": -6.61}}, "agreement": {"barrier_from_above": "The 4 functionals span 0.10 eV (59% of r²SCAN+rVV10's value), and agree on the sign.", "binding_energy": "The 4 functionals span 1.85 eV (18% of r²SCAN+rVV10's value), and agree on the sign.", "top_over_the_free_atom": "The 4 functionals span 1.79 eV (18% of r²SCAN+rVV10's value), and agree on the sign."}, "landing_from_above": {"height_A": 0.25, "nearest_neighbours_A": {"S": [2.29, 2.32, 2.33, 2.4, 2.42], "W": [2.82, 2.9, 3.07]}, "guest_hirshfeld_moment_muB": 0.11, "guest_bader_charge_e": 0.3, "largest_move_of_a_sheet_atom_A": 0.31, "cell_moment_muB": {"r²SCAN+rVV10": 1.0, "HSE06+rVV10": 1.0, "rev-vdW-DF2": 1.0, "RPBE": 1.0}, "highest_filled_and_lowest_empty_level_from_the_upper_vacuum_eV": {"r²SCAN+rVV10": [-5.29, -4.75], "HSE06+rVV10": [-5.6, -4.58]}}, "top_of_the_path": {"height_A": -0.15, "nearest_neighbours_A": {"S": [2.29, 2.32, 2.36, 2.42, 2.42], "W": [2.85, 2.98, 3.0]}, "guest_hirshfeld_moment_muB": 0.26, "guest_bader_charge_e": 0.32, "largest_move_of_a_sheet_atom_A": 0.26, "cell_moment_muB": {"r²SCAN+rVV10": 1.0, "HSE06+rVV10": 1.0, "rev-vdW-DF2": 1.0, "RPBE": 1.0}, "highest_filled_and_lowest_empty_level_from_the_upper_vacuum_eV": {"r²SCAN+rVV10": [-5.11, -4.88], "HSE06+rVV10": [-5.38, -4.71]}, "energy_of_bending_the_sheet_alone_eV": 0.56}, "path": {"about": "From above to below, in r²SCAN+rVV10, without the finer mesh. Energies count from the landing from above, and the images' include the smearing's entropy.", "steps": [{"minimum_eV": 0.0, "height_A": 0.25, "nearest_neighbours_A": {"S": [2.29, 2.32, 2.33, 2.4, 2.42], "W": [2.82, 2.9, 3.07]}}, {"hop": "climbed", "top_eV": 0.19, "images_height_A": [0.25, 0.25, 0.15, -0.15, -0.25], "images_eV": [0.0, 0.01, 0.19, 0.19, 0.0], "images_cell_moment_muB": [1.0, 1.0, 1.0, 1.0, 1.0]}, {"minimum_eV": 0.0, "height_A": -0.25, "nearest_neighbours_A": {"S": [2.29, 2.32, 2.33, 2.4, 2.42], "W": [2.82, 2.9, 3.07]}}], "crosses_this_far_from_the_axis_A": 0.4, "higher_paths_tops_eV": [0.32, 0.32]}, "structures": {"about": "Cartesian positions in Å, from r²SCAN+rVV10, of the guest and of 24 of the sheet's atoms about its way.", "cell": [[14.265, 8.236, 0.0], [-14.265, 8.236, 0.0], [0.0, 0.0, 17.0]], "empty": ["W 3.18 -0.07 0.00", "S -3.12 1.80 1.54", "S -3.12 1.80 -1.54", "S 1.66 -0.96 1.56", "S 1.66 -0.96 -1.56", "W -1.53 2.79 0.00", "S 0.00 1.92 1.56", "S 0.00 1.91 -1.56", "S -1.59 4.62 1.56", "S -1.59 4.62 -1.56", "W 1.53 2.79 0.00", "S 3.12 1.80 1.54", "S 3.12 1.80 -1.54", "S 1.59 4.62 1.56", "S 1.59 4.62 -1.56", "W -1.65 -2.72 0.00", "S 0.00 -3.61 1.54", "S 0.00 -3.61 -1.54", "W 1.65 -2.72 0.00", "S -4.80 -0.94 1.56", "S -4.80 -0.94 -1.56", "W -3.18 -0.07 0.00", "S -1.66 -0.96 1.56", "S -1.66 -0.96 -1.56"], "landing_from_above": ["Ir -0.30 0.34 0.28", "W 3.16 -0.07 -0.14", "S -3.19 1.85 1.64", "S -3.14 1.84 -1.47", "S 1.49 -0.90 1.33", "S 1.80 -1.08 -1.81", "W -1.59 2.84 0.11", "S -0.01 2.06 1.76", "S -0.04 1.88 -1.44", "S -1.61 4.68 1.64", "S -1.60 4.61 -1.51", "W 1.54 2.78 0.05", "S 3.14 1.75 1.51", "S 3.10 1.83 -1.59", "S 1.60 4.63 1.59", "S 1.56 4.60 -1.53", "W -1.59 -2.81 0.01", "S 0.06 -3.66 1.50", "S -0.03 -3.69 -1.62", "W 1.63 -2.80 -0.15", "S -4.78 -0.93 1.61", "S -4.72 -0.90 -1.53", "W -3.17 -0.02 0.08", "S -1.63 -0.98 1.66", "S -1.48 -0.90 -1.41"], "top_of_the_path": ["Ir -0.19 0.35 -0.16", "W 3.14 -0.05 0.08", "S -3.14 1.83 1.51", "S -3.17 1.84 -1.59", "S 1.69 -1.01 1.71", "S 1.47 -0.91 -1.39", "W -1.58 2.83 -0.05", "S -0.02 1.93 1.53", "S -0.01 2.05 -1.70", "S -1.60 4.62 1.54", "S -1.61 4.66 -1.60", "W 1.55 2.80 -0.02", "S 3.12 1.83 1.57", "S 3.14 1.78 -1.53", "S 1.58 4.62 1.55", "S 1.60 4.63 -1.57", "W -1.56 -2.85 0.00", "S -0.01 -3.72 1.59", "S 0.03 -3.72 -1.55", "W 1.58 -2.84 0.05", "S -4.71 -0.91 1.54", "S -4.74 -0.92 -1.59", "W -3.15 -0.02 -0.04", "S -1.46 -0.92 1.45", "S -1.55 -0.95 -1.58"]}, "run_times": ["relaxation with r²SCAN+rVV10 in our DFT code (3 atoms): 5 s on 8 vCPUs (AMD EPYC).", "starting structures, relaxed by the learned potential PET-MAD-S 1.6 (80 atoms): 46 s on 4 vCPUs (AMD EPYC).", "r²SCAN+rVV10 relaxations in our DFT code, with searches for lower electronic states, 27 runs (80 to 81 atoms): 65 to 1,415 s each on 16 vCPUs (AMD EPYC, Intel Xeon).", "a search for resting places and paths, by the learned potential PET-MAD-S 1.6 (81 atoms): 354 s on 8 vCPUs (AMD EPYC).", "r²SCAN+rVV10 climbing elastic band in our DFT code, with a search for lower electronic states at its top, 3 runs (81 atoms): 747 to 2,964 s each on 16 vCPUs (AMD EPYC, Intel Xeon).", "single points in our DFT code, with searches for lower electronic states, by r²SCAN+rVV10, rev-vdW-DF2, RPBE, 4 runs (1 to 81 atoms): 139 to 1,119 s each on 16 vCPUs (AMD EPYC, Intel Xeon).", "HSE06+rVV10 single point in our DFT code, started from r²SCAN+rVV10's, with searches for lower electronic states, 3 runs (1 to 81 atoms): 32 to 48 s each on one H200.", "HSE06+rVV10 single point in our DFT code, started from r²SCAN+rVV10's, with searches for lower electronic states (81 atoms): 52 s on one H100.", "single points in our DFT code, with searches for lower electronic states, by r²SCAN+rVV10 (80 atoms): 239 s on 16 vCPUs (AMD EPYC).", "r²SCAN+rVV10 relaxation of the solid metal in our DFT code (1 atoms): 9 s on 8 vCPUs (AMD EPYC)."]}